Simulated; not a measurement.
{"formula": "Zn3FeCr8S16", "space_group": "R3m", "property": "effective masses", "method": {"name": "r²SCAN without spin–orbit coupling or phonons, as the bare bands' conductivity masses, averaged over each edge's carriers at 300 K", "program": "The DFT code and BoltzTraP2 26.3.1"}, "notes": ["A carrier's mass is the harmonic mean over directions.", "The distance to the next band is the least at one k-point, among the states within 0.1 eV of the edge.", "The masses are averaged over magnetic domains.", "A density-of-states mass is that of one band with both spins which would hold as many carriers.", "The moments are held in their order, which a real crystal may have lost at 300 K. Another order, even of nearly the same energy, can halve or double a heavy mass.", "The calculated cell is nearly 2 copies of a smaller one. That folds the bands, so the next band can be the same one, brought from another wavevector.", "The remaining notes are on the crystal's structure and ground state.", "r²SCAN's large moments can open a gap in a chalcogenide or pnictide of Fe, Co or Ni that is really a metal, as FeSe is, though a real gap may also be over twice as wide.", "r²SCAN can choose the wrong magnetic order, or give one to a crystal that really has none."], "caution": "Some of these results are doubtful; see the notes after them.", "structure": {"cell": {"a": 7.061, "c": 34.628}, "sites": [["Zn", "3a", 0, 0, 0], ["Zn", "3a", 0, 0, 0.1253], ["Zn", "3a", 0, 0, 0.5002], ["Fe", "3a", 0, 0, 0.6249], ["Cr", "3a", 0, 0, 0.3125], ["Cr", "3a", 0, 0, 0.8125], ["Cr", "9b", 0.167, 0.833, 0.3959], ["Cr", "9b", 0.167, 0.833, 0.8961], ["S", "3a", 0, 0, 0.1924], ["S", "3a", 0, 0, 0.4331], ["S", "3a", 0, 0, 0.6915], ["S", "3a", 0, 0, 0.9328], ["S", "9b", 0.1544, 0.8456, 0.7693], ["S", "9b", 0.1547, 0.8453, 0.2695], ["S", "9b", 0.1791, 0.8209, 0.0224], ["S", "9b", 0.1796, 0.8204, 0.5226]], "relaxed_in": "r²SCAN", "starting_structure": "a calculated one from the Materials Project"}, "values": {"electron_mass_mₑ": 5.6, "electron_masses_by_direction_mₑ": {"in the ab plane": 5.1, "along c": 7.2}, "electron_density_of_states_mass_mₑ": 4.2, "effective_density_of_conduction_states_at_300_K_per_cm3": 2.2e+20, "distance_to_the_next_conduction_band_of_its_spin_eV": 0.0, "distance_to_the_conduction_bottom_of_the_other_spin_eV": 0.03, "hole_mass_mₑ": 4.4, "hole_masses_by_direction_mₑ": {"in the ab plane": 4.2, "along c": 4.9}, "hole_density_of_states_mass_mₑ": 4.2, "effective_density_of_valence_states_at_300_K_per_cm3": 2.1e+20, "distance_to_the_next_valence_band_of_its_spin_eV": 0.7, "distance_to_the_valence_top_of_the_other_spin_eV": 0.64}, "ground_state": {"method": "r²SCAN", "program": "dft", "energy_above_hull_meV_per_atom": 0, "magnetic_order": "ferrimagnetic"}, "notes_on_the_results": {"notes": ["The gap of these bands, 0.55 eV, is well under HSE06's, 1.92, but HSE06 can overstate the gaps of such compounds, so either may be the nearer.", "The real crystal may be a metal, without these band edges.", "The remaining notes are on the crystal's structure and ground state.", "In its magnetic order, a distortion strains the crystal by up to 0.3% and shifts atoms by up to 0.02 Å, which is averaged out in the structure that is given."], "on_the_method": {"known_error": "We have no test on magnets or on bands as narrow as its electrons' and holes', whose masses depend strongly on the functional, and whose real carriers often hop as small polarons."}}, "run_times": {"this_property": ["r²SCAN single point with band energies, 9 runs (28 atoms, 196 k-points, spin-polarised): from 1.7 min (bands at 1 k-point) to 5.4 min (bands at 265 k-points) on 16 vCPUs, summing to 34 min.", "BoltzTraP2, band interpolation and Boltzmann transport (28 atoms, 8 bands, 570 irreducible k-points): 13 s on 4 vCPUs (Intel Xeon).", "Together these used 9.1 vCPU-hours."]}}